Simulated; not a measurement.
{"formula": "Sr2Au3Al", "space_group": "Pmm2", "property": "Bader charges", "method": {"name": "r²SCAN, with Bader's analysis of the density", "program": "our DFT code", "known_error": "In our tests on over 100 crystals, our DFT code's and VASP's mean charges of an element differed by 0.01 e in the median, and by about 0.3 e at most, in perchlorates, where our DFT code's match a calculation with all the electrons."}, "notes": ["Sites are numbered by element in the order of the structure's list, and are given only where an element's atoms differ by 0.05 e or more.", "A Bader charge is not an oxidation state: in a salt it's usually smaller, and in an alloy it also counts how the atoms share the space.", "Our own script averages the atoms' charges, and gives any maximum of the density on a bond between two like atoms of a non-metal or metalloid to those atoms.", "Electrons between the atoms, as in an electride, count as an atom's unless the density has a maximum there.", "The values leave out spin–orbit coupling."], "structure": {"cell": {"a": 4.129, "b": 4.564, "c": 8.134}, "sites": [["Sr", "1a", 0, 0, 0], ["Sr", "1b", 0, 0.5, 0.4686], ["Au", "1c", 0.5, 0, 0.3251], ["Au", "1c", 0.5, 0, 0.6708], ["Au", "1d", 0.5, 0.5, 0.1208], ["Al", "1d", 0.5, 0.5, 0.8081]], "relaxed_in": "r²SCAN", "starting_structure": "a calculated one from the Alexandria database"}, "values": {"mean_charges_e": {"Sr": 1.43, "Au": -1.32, "Al": 1.11}, "charges_of_unlike_sites_e": {"Au1": -0.86, "Au2": -1.75, "Au3": -1.35}, "mean_basin_volumes_Å3": {"Sr": 19.1, "Au": 33.0, "Al": 16.1}}, "ground_state": {"method": "r²SCAN", "program": "our DFT code", "energy_above_hull_meV_per_atom": 46, "magnetic_order": "none"}, "run_times": {"this_property": ["Our DFT code, r²SCAN single point with Bader charges (6 atoms, 576 k-points): 30 s on 4 vCPUs (AMD EPYC)."]}}